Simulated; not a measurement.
{"formula": "Ti5ZnAl2", "space_group": "I4/mmm", "property": "Bader charges", "method": {"name": "r²SCAN, with Bader's analysis of the density", "program": "our DFT code", "known_error": "In our tests on over 100 crystals, our DFT code's and VASP's mean charges of an element differed by 0.01 e in the median, and by about 0.3 e at most, in perchlorates, where our DFT code's match a calculation with all the electrons."}, "notes": ["Sites are numbered by element in the order of the structure's list, and are given only where an element's atoms differ by 0.05 e or more.", "A Bader charge is not an oxidation state: in a salt it's usually smaller, and in an alloy it also counts how the atoms share the space.", "Our own script averages the atoms' charges, and gives any maximum of the density on a bond between two like atoms of a non-metal or metalloid to those atoms.", "Electrons between the atoms, as in an electride, count as an atom's unless the density has a maximum there."], "caution": "The crystal's structure or ground state is in some doubt; see the notes after the results.", "values": {"mean_charges_e": {"Ti": 0.63, "Zn": -1.46, "Al": -0.83}, "charges_of_unlike_sites_e": {"Ti1": 0.51, "Ti2": 0.65}, "mean_basin_volumes_Å3": {"Ti": 13.8, "Zn": 21.1, "Al": 19.3}}, "structure": {"cell": {"a": 4.005, "c": 16.051}, "sites": [["Ti", "2a", 0, 0, 0], ["Ti", "8g", 0, 0.5, 0.1263], ["Zn", "2b", 0, 0, 0.5], ["Al", "4e", 0, 0, 0.2493]], "relaxed_in": "r²SCAN", "starting_structure": "a calculated one from the Alexandria database"}, "ground_state": {"method": "r²SCAN", "program": "our DFT code", "energy_above_hull_meV_per_atom": 53, "magnetic_order": "ferrimagnetic", "kind_of_order_is_decided_in_this_method": false}, "notes_on_the_results": {"notes": ["The remaining notes are on the crystal's structure and ground state.", "The magnetic order is undecided, since the lowest states are too close to rank with confidence. DFT often gives a metal weak moments that the real one lacks, so this one's may not be real."]}, "run_times": {"this_property": ["Our DFT code, r²SCAN single point with Bader charges (8 atoms, 784 k-points, spin-polarised): 1.9 min on 4 vCPUs (AMD EPYC)."]}}